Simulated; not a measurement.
{"formula": "Rb3CaMg2F9", "space_group": "P-3m1", "property": "effective masses", "method": {"name": "r²SCAN without spin–orbit coupling or phonons, as the bare bands' conductivity masses, averaged over each edge's carriers at 300 K", "program": "The DFT code and BoltzTraP2 26.3.1", "known_error": "We have no test on bands as narrow as its holes', whose masses depend strongly on the functional, and whose real carriers often hop as small polarons, while in our tests the electrons' masses of 12 semiconductors were 8% off HSE06's."}, "notes": ["A carrier's mass is the harmonic mean over directions.", "The distance to the next band is the least at one k-point, among the states within 0.1 eV of the edge.", "The remaining notes are on the crystal's structure and ground state.", "The gap of a halide in r²SCAN is typically 25 to 35% too narrow, by our tests."], "values": {"electron_mass_mₑ": 0.49, "electron_density_of_states_mass_mₑ": 0.48, "effective_density_of_conduction_states_at_300_K_per_cm3": 8.5e+18, "conduction_bottom_at": "Γ", "distance_to_the_next_conduction_band_eV": 1.66, "hole_mass_mₑ": 5.2, "hole_masses_by_direction_mₑ": {"in the ab plane": 5.0, "along c": 5.8}, "hole_density_of_states_mass_mₑ": 16, "effective_density_of_valence_states_at_300_K_per_cm3": 1.6e+21, "valence_top_at": "A", "distance_to_the_next_valence_band_eV": 0.0}, "structure": {"cell": {"a": 5.902, "c": 7.256}, "sites": [["Rb", "1a", 0, 0, 0], ["Rb", "2d", "1/3", "2/3", 0.331], ["Ca", "1b", 0, 0, 0.5], ["Mg", "2d", "1/3", "2/3", 0.8446], ["F", "3e", 0.5, 0, 0], ["F", "6i", 0.176, 0.824, 0.6818]], "relaxed_in": "r²SCAN", "starting_structure": "a calculated one from the Alexandria database"}, "ground_state": {"method": "r²SCAN", "program": "dft", "energy_above_hull_meV_per_atom": 3, "magnetic_order": "none"}, "notes_on_the_results": {"notes": ["Three bands meet at the valence top, to within 5 meV."]}, "run_times": {"this_property": ["r²SCAN single point with band energies (15 atoms, 4×4×4 k-mesh, bands at 38 k-points): 25 s on 4 vCPUs (Intel Xeon).", "r²SCAN single point with band energies, 4 runs (15 atoms, 4×4×4 k-mesh): from 6 s (bands at 233 k-points) to 18 s (bands at 320 k-points) on 16 vCPUs, summing to 44 s.", "BoltzTraP2, band interpolation and Boltzmann transport (15 atoms, 10 bands, 490 irreducible k-points): 7 s on 4 vCPUs (AMD EPYC).", "Together these used 14 vCPU-minutes."]}}